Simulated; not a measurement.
{"formula": "LaIr2Ga2", "space_group": "I4/mmm", "property": "surface energy and work function", "of": {"face": "(1 0 1)", "termination": "half a plane of La, with Ir at 0.99 Å beneath it as cut"}, "method": {"name": "r²SCAN on a slab", "program": "dft", "known_error": "In our r²SCAN tests, work functions were 0.2 eV too low on average and up to 0.7 (37 faces of 16 crystals), and five elements' mean surface energies within 21% of measurement; compounds' are untested."}, "notes": ["The surface stress is rough: in our test on one face of a metal, it went from 0.8 to 1.9 N/m with the mesh and the thickness.", "The cut leaves half of one plane on each side, and a face that ends in a whole plane can have very different values.", "The cut breaks 16.8 La–Ga (3.32 Å), 16.8 La–Ir (3.33 Å), 8.4 Ir–Ga (2.48 Å) and 8.4 Ir–Ir (3.04 Å) bonds per nm², for the two new faces together.", "The slab is bare and stoichiometric. A learned potential (PET-OMat) chose its cut and starting positions, from which r²SCAN relaxed it. A reconstruction may have been missed, and no other thickness was tried.", "The values leave out spin–orbit coupling."], "structure": {"cell": {"a": 4.305, "c": 10.161}, "sites": [["La", "2a", 0, 0, 0], ["Ir", "4d", 0, 0.5, 0.25], ["Ga", "4e", 0, 0, 0.3704]], "relaxed_in": "r²SCAN", "starting_structure": "a calculated one from the Alexandria database", "slab": {"atoms": 40, "thickness_A": 15.9, "surface_cell": {"a": 5.92, "b": 8.49, "gamma": 109.2}}}, "values": {"surface_energy_J_per_m2": 1.7, "work_function_eV": 2.96, "tensile_surface_stress_averaged_over_directions_N_per_m": 0.1, "outer_atoms_move_out_from_slab_middle_A": {"La": -0.27}}, "ground_state": {"method": "r²SCAN", "program": "dft", "energy_above_hull_meV_per_atom": 0, "magnetic_order": "none"}, "notes_on_the_results": {"notes": ["Another cut of this face gives 1.61 J/m²."]}, "run_times": {"this_property": ["The learned potential PET-OMat, first guess at the structure, which DFT may not use (5 atoms): 16 s on 4 vCPUs (Intel Xeon).", "The learned potential PET-OMat, screening and relaxations of candidate slabs, 3 runs (at most 112 atoms): from 33 s (1 face) to 3.1 min (12 faces) on 16 vCPUs, summing to 4.3 min.", "r²SCAN relaxation in a fixed cell, 5 runs (cell with vacuum): from 21 s (20 atoms, 81 k-points, 6 steps) to 66 s (30 atoms, 45 k-points, 6 steps) on 16 vCPUs, summing to 3.4 min.", "r²SCAN single point, 4 runs: from 34 s (5 atoms, 13×13×13 k-mesh) to 2.7 min (5 atoms, 2,275 k-points) on 4 vCPUs (Intel Xeon), summing to 7.2 min.", "r²SCAN single point, 6 runs: from 24 s (10 atoms, 1,053 k-points) to 99 s (10 atoms, 1,190 k-points) on 16 vCPUs, summing to 6.0 min.", "Together these used 4.1 vCPU-hours.", "These runs were for 5 cuts of its faces together."]}}